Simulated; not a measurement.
{"material": "amorphous Ni₈₁B₁₉", "nominal_atomic_percent": {"B": 19.0, "Ni": 81.0}, "how_its_cells_were_made": "The learned potential PET-MAD-S 1.6 cooled 6 melts of about 100 atoms (starting temperature 2400 to 2700 K) at 66 to 73 K/ps, with its pressure corrected to DFT's, to 45% of their starting temperature, and then to 300 K in a few ps. VASP, in r²SCAN at one k-point, with collinear spin from a ferromagnetic start, then relaxed each glass's atoms and volume at 0 K. So fast a quench leaves more disorder than a real glass has, and the composition may really crystallise or unmix.", "cell": "Number 1 of 6. One cell's values scatter about the glass's.", "atoms_in_the_cell": {"B": 20, "Ni": 84}, "structure": {"method": "A learned potential's quench, relaxed in r²SCAN by VASP.", "cubic_cell_side_angstrom": 10.025, "positions_angstrom": {"B": [[5.46, 3.83, 4.48], [6.12, 1.79, 9.62], [9.09, 5.15, 7.86], [8.08, 8.08, 7.95], [7.8, 7.14, 1.0], [5.24, 8.4, 9.58], [1.63, 6.97, 6.67], [3.7, 2.2, 6.61], [8.58, 5.89, 4.09], [8.88, 2.79, 4.45], [2.27, 0.33, 3.73], [5.7, 0.72, 3.59], [0.95, 7.1, 1.04], [3.63, 7.76, 4.46], [3.29, 1.39, 0.67], [1.42, 3.81, 2.2], [0.38, 0.18, 0.16], [5.28, 9.34, 6.52], [8.74, 1.23, 7.87], [8.71, 9.67, 4.24]], "Ni": [[4.33, 2.24, 4.56], [1.47, 8.61, 9.88], [3.12, 7.29, 0.85], [5.0, 3.65, 6.53], [2.72, 3.77, 5.44], [9.41, 8.42, 0.83], [6.01, 2.55, 2.95], [4.48, 6.49, 8.95], [1.82, 8.73, 5.02], [0.61, 4.73, 3.79], [1.67, 0.55, 1.7], [4.35, 5.22, 0.87], [9.88, 1.96, 9.45], [2.05, 2.76, 7.62], [1.78, 2.79, 0.52], [7.36, 5.19, 1.04], [3.82, 3.03, 1.65], [9.57, 6.19, 9.92], [4.18, 9.7, 4.84], [3.0, 4.71, 3.1], [8.62, 1.26, 5.81], [9.7, 4.2, 1.18], [7.86, 6.79, 6.46], [9.36, 3.09, 7.37], [7.42, 6.28, 8.83], [1.65, 6.77, 2.84], [7.41, 9.84, 7.29], [7.66, 8.95, 2.33], [3.96, 0.91, 2.63], [5.38, 8.86, 2.84], [8.15, 3.88, 9.3], [3.49, 8.58, 8.73], [0.32, 0.74, 4.17], [8.07, 7.83, 4.4], [4.06, 9.55, 0.75], [0.08, 6.83, 5.05], [5.55, 4.79, 2.76], [9.49, 9.41, 8.56], [9.92, 2.56, 2.76], [5.64, 7.62, 5.07], [7.26, 8.59, 9.73], [5.55, 5.95, 6.91], [0.92, 5.03, 6.7], [9.27, 0.58, 1.66], [5.96, 8.01, 7.73], [5.59, 4.43, 8.78], [6.76, 5.37, 4.89], [5.72, 7.17, 0.94], [6.74, 9.75, 4.91], [5.86, 3.31, 0.69], [7.88, 1.29, 3.46], [7.84, 0.84, 9.68], [3.27, 5.39, 7.1], [9.84, 7.04, 7.68], [2.17, 2.41, 3.42], [3.67, 7.76, 6.49], [9.28, 6.45, 2.32], [7.02, 2.92, 5.26], [4.23, 2.21, 8.94], [5.54, 1.25, 6.35], [0.66, 4.32, 8.96], [6.95, 2.27, 7.89], [6.86, 6.68, 2.89], [2.14, 0.74, 9.2], [1.54, 8.8, 7.43], [2.3, 1.2, 5.5], [1.95, 6.55, 8.72], [4.45, 5.47, 4.9], [2.33, 6.23, 5.0], [6.17, 0.72, 1.39], [5.47, 0.16, 8.73], [7.96, 2.56, 1.3], [9.43, 8.97, 6.06], [3.14, 4.33, 9.13], [3.52, 0.3, 7.22], [8.95, 4.58, 5.5], [2.89, 8.75, 2.8], [1.84, 5.27, 0.91], [0.6, 0.95, 7.12], [0.58, 2.82, 5.4], [8.05, 4.16, 3.18], [7.33, 4.49, 7.15], [0.13, 8.65, 3.14], [4.25, 6.75, 2.9]]}}, "density": {"method": "The volume that VASP's r²SCAN gave after the learned potential's quench.", "known_error": "Against 31 measured amorphous metals it was 3% high on average, and its root-mean-square error in a change was 9%.", "g_per_cm3": 8.48}}